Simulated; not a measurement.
{"formula": "Ti8PtCu3", "space_group": "P4/mmm", "property": "optical response and colour of a metal", "method": {"name": "r²SCAN", "program": "dft", "known_error": "In our tests on 21 metals, its reflectance near 633 nm missed the measured one by 4 percentage points in the median, but by 19 to 28 in copper, TiN and AuAl₂, and in an earlier test by 38 in VN."}, "notes": ["The spectrum is that of independent particles, without local fields or spin–orbit coupling. The free electrons' damping isn't calculated, but taken as 0.1 eV. The transitions between bands are smeared by 0.1 eV, and their lifetimes, which would smooth peaks and dips, are left out.", "A reflectance is a flat surface's at normal incidence, and the colour is that of its mirror reflection in daylight. They and ε are means over polarisations. The film is free-standing and has that mean ε, and the sunlight is AM1.5G. The sphere is far smaller than the wavelength, and a value for a range is a mean over photon energy.", "r²SCAN puts the filled d bands of Cu too high, so any transitions from them begin too low, in a true metal by some tenths of an eV.", "The lowest plasmon is taken as the first energy at which ε₁ rises through zero with an ε₂ under 2, or under 5 if that zero is sharp. The strongest peak of energy loss can lie far higher. Over 8 eV ε₁ often grazes zero, so the plasmon can be many eV wide, and another zero could have counted. Its energy hasn't been tested against measurement."], "structure": {"cell": {"a": 2.922, "c": 21.641}, "sites": [["Ti", "2g", 0, 0, 0.1734], ["Ti", "2g", 0, 0, 0.3328], ["Ti", "2h", 0.5, 0.5, 0.0853], ["Ti", "2h", 0.5, 0.5, 0.4204], ["Pt", "1a", 0, 0, 0], ["Cu", "1b", 0, 0, 0.5], ["Cu", "2h", 0.5, 0.5, 0.2524]], "relaxed_in": "r²SCAN", "starting_structure": "a guess, made by putting other elements into another crystal's structure, and relaxing or resizing it with learned potentials"}, "values": {"unscreened_plasma_energy_of_free_electrons_eV": 2.8, "least_unscreened_plasma_energy_over_polarisations_eV": 1.91, "polarisation_of_plasmon_and_onset": "across c", "lowest_plasmon_eV": 14.82, "interband_onset_eV": null, "reflectance_percent": {"450 nm": 56, "550 nm": 62, "633 nm": 61, "650 nm": 61}, "permittivity_at_633_nm": {"ε1": -1.4, "ε2": 31}, "interband_ε2": {"0.5 eV": 61, "0.75 eV": 59, "1 eV": 38, "1.25 eV": 36, "1.5 eV": 32, "2 eV": 30, "3 eV": 12, "5 eV": 7.5}, "plasmonic_quality_−ε1/ε2_at_633_nm": 0.04, "colour_CIELAB": {"L*": 83, "a*": -3, "b*": 5, "C*": 6}, "sunlight_absorbed_by_an_opaque_piece_percent": 39, "daylight_through_a_10_nm_film_percent": 16, "width_of_hyperbolic_range_eV": 0.0, "absorption_of_a_small_sphere_in_water_um2_per_um3": {"400 to 700 nm": 15, "700 to 1350 nm": 3.8}, "mean_interband_ε2_from_800_to_2500_nm": 45}, "ground_state": {"method": "r²SCAN", "program": "dft", "energy_above_hull_meV_per_atom": 52, "magnetic_order": "none"}, "notes_on_the_results": {"notes": ["The free electrons' plasma energy is 2.80 eV (3.1 across c and 1.9 along c). The plasmon is given for light polarised across c, where the crystal conducts best. That polarisation's ε₁ first rises through zero at 0.38 eV, but with an ε₂ of 55 that is too damped to count as a plasmon. The lowest zero that is sharp, or has little loss, is the plasmon at 14.82 eV. By axis, the lowest plasmons are: none under 8 eV (a zero at 0.38 eV is too damped) across c and 7.77 eV (a zero at 0.50 eV is too damped) along c.", "Up to 8 eV, the mean ε₂ of the transitions between bands has a local peak of 16 at 3.7 eV. For light polarised across c, the ε₂ of the transitions between bands is already over 1 at 0.3 eV, the lowest energy that is looked at, so no onset is given. A clear window, in which it stays under 1 just above the plasmon, is looked for only where the plasmon lies under 5 eV.", "Between 0.5 and 5 eV, a small sphere of it in water absorbs with its most prominent peak at 3.04 eV, where its cross-section for each volume is 27 μm² per μm³ and ε is −0.04 + 8.4i for the polarisation that absorbs most. By 5 eV that cross-section has risen further, to 71. The sphere's plasmon needs ε₁ near −3.5 and a small ε₂.", "From 0.68 eV to 1.25 eV, ε₁ is negative for one polarisation and positive for another, and that is the widest of several such stretches. But to count as hyperbolic it has to be larger in size than ε₂ in both, and no such range is 0.05 eV wide. Within that stretch it comes nearest at 1.16 eV, where ε is 12 + 42i across c and −4.9 + 36i along c."]}, "run_times": {"this_property": ["r²SCAN single point with independent-particle optics (12 atoms, 324 k-points, 190 bands, k·p interpolation between the k-points): 5.4 min on 4 vCPUs (Intel Xeon)."]}}